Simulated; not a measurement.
{"formula": "Ba2Ni5Zn12", "space_group": "R-3m", "property": "electric field gradients and quadrupole couplings", "method": {"name": "r²SCAN", "program": "our DFT code", "known_error": "In our tests on 74 crystals, 83 quadrupole couplings of various elements lay typically 10% from the measured ones, and within 25% four times in five, though small ones can be far off."}, "notes": ["The gradients are for atoms at rest. Vzz is the tensor's principal value of largest size. A coupling is the size of eQVzz/h, for the isotope's tabulated quadrupole moment Q (Stone, IAEA, INDC(NDS)-0833, 2021). A site's number counts its element's sites in the structure's order."], "caution": "Some of these results are doubtful; see the notes after them.", "values": {"sites": {"Ba": {"Vzz_1e21_V_per_m2": 13.5, "asymmetry": 0.0, "isotope": "137Ba", "quadrupole_coupling_size_MHz": 77.2, "highest_NQR_line_MHz": 38.6}, "Ni1": {"Vzz_1e21_V_per_m2": 1.87, "asymmetry": 0.0, "isotope": "61Ni", "quadrupole_coupling_size_MHz": 7.31, "highest_NQR_line_MHz": 3.66}, "Ni2": {"Vzz_1e21_V_per_m2": -1.22, "asymmetry": 0.8, "isotope": "61Ni", "quadrupole_coupling_size_MHz": 4.78, "highest_NQR_line_MHz": 2.63}, "Zn1": {"Vzz_1e21_V_per_m2": -5.57, "asymmetry": 0.14, "Vzz_axis": "towards a neighbouring Ni", "isotope": "67Zn", "quadrupole_coupling_size_MHz": 16.4, "highest_NQR_line_MHz": 4.91}, "Zn2": {"Vzz_1e21_V_per_m2": -4.69, "asymmetry": 0.95, "Vzz_axis": "at right angles to c", "isotope": "67Zn", "quadrupole_coupling_size_MHz": 13.8, "highest_NQR_line_MHz": 3.69}}}, "structure": {"cell": {"a": 9.154, "c": 12.566}, "sites": [["Ba", "6c", 0, 0, 0.3633], ["Ni", "6c", 0, 0, 0.0962], ["Ni", "9d", 0.5, 0, 0.5], ["Zn", "18f", 0.2753, 0, 0], ["Zn", "18h", 0.1411, 0.8589, 0.1844]], "relaxed_in": "r²SCAN", "starting_structure": "a calculated one from the Alexandria database"}, "ground_state": {"method": "r²SCAN", "program": "our DFT code", "energy_above_hull_meV_per_atom": 83, "magnetic_order": "none"}, "notes_on_the_results": {"notes": ["The gradient at Ni1 and Ni2 is less sure than the known error says. In our repeats of gradients over 0.3 × 10²¹ V/m² that passed our other checks, our DFT code's and VASP's sizes differed by over a quarter at 17 of 48 sites of Ni and 12 of 44 of Ir, against 4% of all others.", "At Ba, Ni1 and Ni2, a coarser mesh of k-points may change the gradient by up to a quarter, or by 0.04 × 10²¹ V/m² where it is small.", "Where the asymmetry is near 1, Vzz's sign and axis say little."]}, "run_times": {"this_property": ["Our DFT code, r²SCAN single point with electric field gradients, 2 runs (19 atoms): 35 s (400 k-points) and 47 s (720 k-points) on 16 vCPUs (Intel Xeon)."]}}